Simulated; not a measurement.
{"series": "Pt(CO)*, on the clean faces of conductors", "what_changes": "the face", "about": "These values are gathered from the members' own records, and the series may have further members that aren't given here. A pair of members is compared in the methods that have both. The methods disagree on it if two put it in opposite orders, each by more than any stated margin, and it's otherwise too close to tell if one is within that margin. Signs are counted likewise. A percentage is null where the mean size is within the margin. Agreement between methods doesn't show that they're right.", "quantities": [{"quantity": "the energy of Pt(solid) + CH4(g) + H2O(g) → Pt(CO)* + 3 H2(g), in eV", "methods_and_checks": ["Plane-wave PAW DFT. rev-vdW-DF2 made the structures and vibrations, from starts that learned potentials proposed, and r²SCAN+rVV10, optB88-vdW and RPBE are single points on those structures. optB88-vdW is close kin to rev-vdW-DF2, so their agreement shows little, and RPBE has no dispersion, so it binds large fragments too weakly. A star marks what is adsorbed. Each fragment is alone in its cell on a clean face, where a film that grows is crowded and rough. Energies are electronic, with no zero-point energy unless they say so. Against 9 binding energies of H, O and small molecules on Ru, Rh and Ir, derived from measurements, the mean absolute error was 0.33 eV (29% of the mean size) in rev-vdW-DF2, 0.49 (43%) in r²SCAN+rVV10, 0.33 (29%) in optB88-vdW and 0.29 (25%) in RPBE. In rev-vdW-DF2, all of them were too strong. RPBE's error is mostly that of NH₃ and two alkanes, which it binds too weakly or not at all. In rev-vdW-DF2, 7 differences between them of over 0.2 eV (0.61 on average) were 25% off, and 100% had the right sign. So rev-vdW-DF2 missed our pass mark (0.2 eV and 25%, with differences under 50% off and 85% right in sign). Trends between faces are barely tested. No measured case had a halogen, a precursor or a large ligand, or was on Mo or a compound. In all 26 whole reactions that were checked against tabulated enthalpies (of metal halides, carbonyls and RuO₄), all four methods put the way from the gaseous precursor to the film too far uphill, by a mean 1.6 to 1.9 eV a molecule (47% to 57% of the mean size). Their spread doesn't show this error, and how it's shared among the steps is unknown."], "members": [{"member": "Pt(111)", "rev-vdW-DF2": 1.72, "r²SCAN+rVV10": 1.89, "optB88-vdW": 1.59, "RPBE": 1.79}, {"member": "PtSi(011)", "rev-vdW-DF2": 1.19, "r²SCAN+rVV10": 1.29, "optB88-vdW": 1.12, "RPBE": 1.07}], "agreement": {"margin": 0.05, "all methods but RPBE": {"on_each_member's_sign": {"agree": 2, "disagree": 0}, "on_each_pair's_order": {"agree": 1, "disagree": 0}}, "all methods": {"on_each_member's_sign": {"agree": 2, "disagree": 0}, "on_each_pair's_order": {"agree": 1, "disagree": 0}}, "r²SCAN+rVV10 against rev-vdW-DF2": {"on_each_member's_sign": {"agree": 2, "disagree": 0}, "on_each_pair's_order": {"agree": 1, "disagree": 0}, "mean_difference": 0.135, "mean_absolute_difference_as_percent_of_the_mean_size": 9.3, "mean_absolute_difference_in_changes_between_members_as_percent_of_their_mean_size": 13.2}, "optB88-vdW against rev-vdW-DF2": {"on_each_member's_sign": {"agree": 2, "disagree": 0}, "on_each_pair's_order": {"agree": 1, "disagree": 0}, "mean_difference": -0.1, "mean_absolute_difference_as_percent_of_the_mean_size": 6.9, "mean_absolute_difference_in_changes_between_members_as_percent_of_their_mean_size": 11.3}, "RPBE against rev-vdW-DF2": {"on_each_member's_sign": {"agree": 2, "disagree": 0}, "on_each_pair's_order": {"agree": 1, "disagree": 0}, "mean_difference": -0.025, "mean_absolute_difference_as_percent_of_the_mean_size": 6.5, "mean_absolute_difference_in_changes_between_members_as_percent_of_their_mean_size": 35.8}}}]}